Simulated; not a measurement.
{"title": "Selective deposition: a molecule's loss from a full layer of iPrOH [isopropanol] on bare TiN(100), by H₂ [hydrogen]", "notation": "A star marks what is bound to the surface. Where an atom or a bond is called the face's, it may be the layer's.", "scope": "Only a few sorts of loss were searched, and “the by-product” is whatever leaves the layer. The co-reactant has to react within the layer. Any that splits elsewhere on the metal and diffuses in is left out. No other isomer of what leaves was searched.", "series": [{"series": "Selective deposition: a molecule's loss from a layer of iPrOH [isopropanol] on each surface, by H₂ [hydrogen]", "what_changes": "the surface"}, {"series": "Selective deposition: a molecule's loss from a layer of each inhibitor on bare TiN(100), by H₂ [hydrogen]", "what_changes": "the inhibitor"}, {"series": "Selective deposition: a molecule's loss from a layer of iPrOH [isopropanol] on bare TiN(100), by each co-reactant", "what_changes": "the co-reactant"}], "method": {"slab": "The slab was cut from the bulk crystal, with 4 atomic layers. The lowest 2 are held at the bulk's places. Its pattern was then repeated in a wider cell. It carries a layer of C₃H₇O from iPrOH, held by O–Ti bonds (iPrOH → C₃H₇O* + ½ H₂), with 9 in the cell, or 5.0 per nm². Learned potentials proposed that packing, and it's full by our own criterion. For each sort of loss up to three molecules were tried, from the half that the potential finds better held (or the nearest pairs, for a disulfide), and the easiest is given. A weaker one may go sooner, and the last ones later. For this record DFT relaxed all but the 80 held atoms of the slab's 259 (Ti₈₀C₂₇H₆₃N₈₀O₉), in a periodic cell of 13.36 by 13.36 Å at 90° (1.78 nm²) that is 27.5 Å high.", "dft": "Plane-wave PAW DFT, with a cutoff of 540 eV (around which the plane waves fade out), a 2×2 mesh of k-points shifted from Γ by 0.5 and 0.5 of a step, Gaussian smearing of 0.2 eV and a dipole correction. Each gas is one molecule in a box, at the same cutoff. Structures were converged on r²SCAN+rVV10's own forces, to 0.03 eV/Å unless a doubt says otherwise, by our optimiser, in which a learned potential only chooses the next point. Each energy is then a single point with a search for lower electronic states, magnetic ones included. The values in optB88-vdW, rev-vdW-DF2 and RPBE are such single points on r²SCAN+rVV10's structures, and not those methods' own minima or saddles. RPBE has no dispersion term, so can put a state that dispersion binds, as it does a large adsorbed molecule, far too high.", "search_for_poses": "The bound state is the lowest unreacted one that the searches for reactions met, so only places near the reacting sites were tried.", "search_for_reactions": "The sorts of reaction were chosen by rule, from the molecule's groups and the face's sites. Each was searched with the potential PET-MAD (PET-MAD-S 1.6, learned from r²SCAN without spin), with D3(BJ) added, from many docked starts at a few sites of each kind, by climbing from half-made bonds and by driving them. DFT followed the likeliest paths of the likeliest sorts, going by their tops and by how firmly their products are held. A product is its own path's, and a lower one may lie at another site. A saddle has a negative curvature in DFT, and was followed down on both sides. No barrier was searched for between the gas, the bound state and a path's own start. A lower path, or another reaction altogether, may exist.", "warnings": "The optimiser's points go through the program's interface for dynamics, which can warn of a trajectory's energy whenever the search jumps to an unrelated structure. A real change of electronic state at a given structure shows against its single point, and is then listed as a doubt.", "states": "All of these are r²SCAN+rVV10's, unless a key names another method. An atom's number is its place in the cell, and a bonded neighbour is any atom within about 1.3 times the sum of the covalent radii, which at a saddle can be a mere contact. Energies count from the surface before the step, with any arriving gas far away. An imaginary wavenumber is from DFT's curvature along a direction that the optimiser's model gave, so its size is a lower limit. Where a molecule has no bound empty level, its LUMO is a state of its box. The dipole is the whole cell's, and is positive where its positive end is on top. Lists of vibrations hold the other atoms still, and so can give a smaller imaginary one. Positions are those of the molecule and the atoms that hold it, with the vacuum along +z."}, "known_errors": ["This method's transition states missed our check against measurements: r²SCAN+rVV10 put 18 of 19, mostly of small molecules on silicon and metals, lower against the gas than experiments do, and was off by 0.38 eV on average (76% of their mean size, or 3.7 decades in a rate at 250 °C), and rev-vdW-DF2 by 0.30 eV (59%). A second check judged r²SCAN+rVV10's mean errors by pass marks that we fixed beforehand. Its measurements are mostly of small molecules, and its desorptions mostly of weakly bound ones, near 200 K. The 55 free-energy barriers to desorption from metals were 22% off, mostly too high, which passes, but is no better than guessing one value for all (rev-vdW-DF2 was 30% off, mostly too low, and misses). Without Au and Ag r²SCAN+rVV10's error is 32%, which would miss. The 31 on bare oxides and graphite were 18% off, which passes (rev-vdW-DF2 was 29% off, and misses). The 20 prefactors of desorption were 1.5 decades off, mostly too high, which only just passes, but is no better than guessing one value for all. The 16 free-energy barriers to a first reaction on metals were 26% off, mostly too low, which misses (rev-vdW-DF2 was 26% off, mostly too low, and misses). The 14 free-energy barriers to a layer's decomposition on metals were 51% off, mostly too high, which misses, and is no better than guessing one value for all (rev-vdW-DF2 was 50% off, and misses). The worst was four times too high, in a perfect layer that left its fragments no free site, and 3 more layers gave no value. The 10 chances that a precursor reacts at a collision were 4.2 decades off, too high in 8, which misses, and is no better than guessing one value for all (rev-vdW-DF2 was 4.0 decades off, too high in 8, and misses). About half of those references are our estimates from the dose that saturates a face, whereas the calculation is for its best site. The 12 chances that H₂ or CH₄ reacts at a collision with a metal were 1.6 decades off, too high in 12, which passes (rev-vdW-DF2 was 1.0 decades off, too high in 10, and passes). The 43 full layers' densities were 27% off, which misses. On metals the outcome was right for 42 of 43 molecules that react on heating, and 18 of 27 that leave whole, which misses. Another 5 of its slowest cases hadn't ended. No rate was checked for a precursor of Mo, Ru or Hf, on a native oxide, or for any precursor on a layer.", "Outside the rates, energies are electronic ones, extrapolated to no smearing, with no zero-point, thermal or entropy terms and no spin–orbit coupling. They hold for this slab and coverage, and the slab's size wasn't varied for this case.", "The layer is one small, perfect patch, and its neighbours' rearranging adds noise to every energy. A molecule beside a gap, a step or an earlier loss may go much sooner. One that has made further bonds to the face or to its neighbours, which this layer leaves out, may go much later.", "These are calculated steps on ideal slabs, and no forecast of whether or where a film grows, even where the methods agree. A rule that we built on such steps called 22 of 50 published cases of selective deposition rightly (44%), where always saying “no selectivity” gets 25."], "reactions": [{"sort": "the group's replacement by the co-reactant", "equation": "C₃H₇O* + H₂ → iPrOH + H*", "reacting_bonds": {"where_the_path's_search_began": "at a Ti atom bonded to five N, for the second molecule that was tried", "bonds_to_form": ["H261–O252"], "bonds_to_break": ["H260–H261"], "pairs_that_the_search_drew_together": ["H260–Ti128"], "bonds_free_to_break_or_stay": ["O252–Ti129"]}, "outcome": "One saddle was found on the path.", "reference": "Its energies count from another form of the surface, 0.07 eV below the prepared one in r²SCAN+rVV10.", "values": [{"quantity": "energy of the highest saddle, from the reactants apart", "eV": {"r²SCAN+rVV10": 0.69, "optB88-vdW": 0.71, "rev-vdW-DF2": 0.66, "RPBE": 0.76}, "agreement": "The slab's 3 methods with dispersion agree on the sign, and span 0.05 eV, or 7% of r²SCAN+rVV10's value. RPBE, without dispersion, has the same sign as r²SCAN+rVV10."}, {"quantity": "largest rise to a saddle on the path itself", "definition": "The energy of the saddle less that of the adsorbed complex. The path itself starts 0.12 eV above the latter, and no barrier between those two was calculated.", "eV": {"r²SCAN+rVV10": 0.64, "optB88-vdW": 0.61, "rev-vdW-DF2": 0.54, "RPBE": 0.38}, "agreement": "The slab's 3 methods with dispersion span 0.10 eV, or 16% of r²SCAN+rVV10's value."}, {"quantity": "reaction energy with all the products on the surface, from the reactants apart", "eV": {"r²SCAN+rVV10": 0.64, "optB88-vdW": 0.68, "rev-vdW-DF2": 0.63, "RPBE": 0.71}, "agreement": "The slab's 3 methods with dispersion agree on the sign, and span 0.05 eV, or 8% of r²SCAN+rVV10's value. RPBE, without dispersion, has the same sign as r²SCAN+rVV10."}, {"quantity": "reaction energy with the by-product in the gas, from the reactants apart", "eV": {"r²SCAN+rVV10": 1.73, "optB88-vdW": 1.72, "rev-vdW-DF2": 1.49, "RPBE": -0.31}, "agreement": "The slab's 3 methods with dispersion agree on the sign, and span 0.24 eV, or 14% of r²SCAN+rVV10's value. RPBE, without dispersion, has the opposite sign to r²SCAN+rVV10."}, {"quantity": "desorption energy of the by-product, which includes the surface's relaxation afterwards, with no barrier searched for", "eV": {"r²SCAN+rVV10": 1.09, "optB88-vdW": 1.04, "rev-vdW-DF2": 0.86, "RPBE": -1.02}, "agreement": "The slab's 3 methods with dispersion agree on the sign, and span 0.23 eV, or 21% of r²SCAN+rVV10's value. RPBE, without dispersion, has the opposite sign to r²SCAN+rVV10."}], "notes": ["The search met a form of the surface 0.07 eV below the one that it began from, and energies count from the lower. A state that doesn't share that form may be too high by about as much."], "states": [{"state": "the path's start", "is": "a minimum", "energy_eV": 0.16, "lengths_Å": {"H261–O252": 2.42, "H260–H261": 0.76, "H260–Ti128": 2.12, "O252–Ti129": 1.83}, "other_bonds_since_the_reactants": "Ti128–H261 formed"}, {"state": "the saddle", "is": "a saddle", "energy_eV": 0.69, "lengths_Å": {"H261–O252": 1.21, "H260–H261": 1.03, "H260–Ti128": 1.88, "O252–Ti129": 2.05}, "angles_deg": {"H260–H261–O252": 176, "Ti129–O252–H261": 98}, "imaginary_wavenumber_per_cm": 822, "bonded_neighbours_Å": {"Ti128": "H260 1.88, N108 2.09, N158 2.12, N146 2.12, N147 2.13, N159 2.14", "Ti129": "O252 2.05, N160 2.08, N153 2.09, N109 2.12, N159 2.16, N147 2.17", "O252": "H261 1.21, C250 1.43, Ti129 2.05", "H260": "Ti128 1.88", "H261": "O252 1.21"}, "bader_charges_e": {"Ti128": 1.89, "Ti129": 1.99, "O252": -1.17, "H260": -0.46, "H261": 0.45}, "work_function_eV": 2.99, "dipole_e_Å": -0.51}, {"state": "the path's end", "is": "a minimum", "energy_eV": 0.64, "lengths_Å": {"H261–O252": 1.04, "H260–H261": 1.32, "H260–Ti128": 1.81, "O252–Ti129": 2.13}, "bonded_neighbours_Å": {"Ti128": "H260 1.81, N158 2.11, N146 2.12, N108 2.12, N147 2.14, N159 2.14", "Ti129": "N109 2.08, N160 2.08, N153 2.09, N159 2.15, N147 2.17, O252 2.13", "O252": "H261 1.04, C250 1.44, Ti129 2.13", "H260": "Ti128 1.81", "H261": "O252 1.04"}, "bader_charges_e": {"Ti128": 1.89, "Ti129": 1.96, "O252": -1.19, "H260": -0.51, "H261": 0.56}, "work_function_eV": 2.97, "dipole_e_Å": -0.48}, {"state": "the surface after the step", "is": "a minimum", "lengths_Å": {"H260–Ti128": 1.74}, "bonded_neighbours_Å": {"Ti128": "H260 1.74, N159 2.12, N147 2.12, N158 2.13, N146 2.14, N108 2.17", "Ti129": "N109 1.97, N153 2.09, N160 2.09, N159 2.12, N147 2.12", "H260": "Ti128 1.74"}, "bader_charges_e": {"Ti128": 1.9, "Ti129": 1.89, "H260": -0.49}, "work_function_eV": 3.07, "dipole_e_Å": -0.57}, {"state": "the leaving gas", "is": "a molecule of C₃H₈O", "lengths_Å": {"H261–O252": 0.96}, "bonded_neighbours_Å": {"O252": "H261 0.96, C250 1.43", "H261": "O252 0.96"}, "bader_charges_e": {"O252": -1.11, "H261": 0.55}, "homo_lumo_gap_eV": {"r²SCAN+rVV10": 6.3}}], "vibrations_at_its_top": {"method": "r²SCAN+rVV10, harmonic, with imaginary wavenumbers written as negative", "moving_atoms": "C3H9OTi", "zero_point_energy_less_the_reactants_eV": 0.11, "wavenumbers_per_cm": [3104, 3100, 3093, 3065, 3052, 3016, 2974, 1641, 1524, 1514, 1483, 1478, 1468, 1389, 1383, 1361, 1333, 1270, 1177, 1147, 1128, 1093, 949, 935, 901, 830, 628, 542, 462, 400, 360, 335, 286, 269, 251, 227, 200, 164, 154, 101, 66, -826]}, "positions_Å": {"the saddle": "N108 0.00 6.68 10.24; N109 2.67 8.00 10.27; Ti128 -0.01 6.68 12.33; Ti129 2.69 8.05 12.38; N146 -0.67 4.67 12.35; N147 2.01 5.99 12.33; N153 4.67 7.36 12.33; N158 -2.02 7.33 12.34; N159 0.64 8.72 12.27; N160 3.33 10.03 12.32; C249 1.87 8.22 16.74; C250 2.39 8.86 15.46; C251 1.66 10.16 15.17; O252 2.28 7.92 14.39; H253 0.81 7.98 16.63; H254 2.41 7.30 16.97; H255 1.98 8.91 17.58; H256 3.46 9.06 15.56; H257 2.20 10.73 14.39; H258 0.62 9.99 14.89; H259 1.67 10.81 16.05; H260 0.26 6.98 14.17; H261 1.18 7.43 14.30", "the surface after the step": "N108 0.00 6.68 10.23; N109 2.67 8.01 10.25; Ti128 0.01 6.70 12.40; Ti129 2.68 8.04 12.22; N146 -0.67 4.67 12.33; N147 2.02 6.02 12.32; N153 4.66 7.37 12.33; N158 -2.02 7.34 12.34; N159 0.68 8.70 12.33; N160 3.32 10.03 12.34; H260 0.12 6.74 14.14"}}], "rates": {"about": "Rates are by transition-state theory, from each named method's energies on r²SCAN+rVV10's structures, with a value for each temperature. The spread is the range of the methods' logarithms. rev-vdW-DF2 and optB88-vdW are close kin, so their agreement shows little. Gases are ideal, with their translation, rigid rotation, symmetry number and spin. Calculated vibrations are r²SCAN+rVV10's harmonic ones, of the whole molecule and of the surface's light atoms that it engages. A small imaginary one counts as real, and any under 50 cm⁻¹ is raised to that. Every site is taken to cover 0.2 nm², to match the calculated one, to ignore its neighbours and to trap each molecule that strikes it while it's empty. Desorption follows from that by detailed balance. “At once” marks a constant over kT/h, about 10¹³ s⁻¹, where this theory fails and no spread is given. A reaction's rate is how fast an unreacted site is converted for good, if that were its only reaction. A layer's group that leaves as a molecule counts as lost only once it's in the gas. The rate includes the wait for a molecule, so it can't exceed the collisions, and methods that all reach that limit may still differ on the barrier. Tunnelling, other conformers and a weakly bound molecule's free gliding are left out, so the spread isn't the whole error. These are single steps on an ideal face, and not rates of growth.", "celsius": [150, 250, 350, 450], "gas_pressure_Pa": 10, "log10_collisions_with_a_site_per_second": [5.3, 5.2, 5.2, 5.1], "reactions": [{"equation": "C₃H₇O* + H₂ → iPrOH + H*", "vibrations": "calculated", "log10_reverse_rate_constant_per_second": {"r²SCAN+rVV10": ["at once", "at once", 13.0, 13.0], "rev-vdW-DF2": ["at once", "at once", "at once", 13.1], "optB88-vdW": ["at once", "at once", "at once", 13.1], "spread": [null, null, null, 0.1]}, "desorption_of_its_by_product": {"log10_prefactor_per_second_at_250_C": 18.6, "arrhenius_activation_energy_eV_at_250_C": {"r²SCAN+rVV10": 1.02, "rev-vdW-DF2": 0.79, "optB88-vdW": 0.98}, "log10_rate_constant_per_second": {"r²SCAN+rVV10": [6.4, 8.7, 10.3, 11.4], "rev-vdW-DF2": [9.1, 10.9, 12.1, 13.0], "optB88-vdW": [6.9, 9.2, 10.7, 11.7], "spread": [2.7, 2.2, 1.8, 1.6]}}, "log10_chance_that_a_colliding_molecule_reacts_before_it_leaves": {"r²SCAN+rVV10": [-18.4, -14.3, -11.6, -9.6], "rev-vdW-DF2": [-15.6, -12.0, -9.7, -8.2], "optB88-vdW": [-18.3, -14.3, -11.5, -9.6], "spread": [2.8, 2.3, 1.9, 1.4]}, "log10_rate_per_site_per_second": {"r²SCAN+rVV10": [-13.1, -9.1, -6.4, -4.5], "rev-vdW-DF2": [-10.3, -6.8, -4.5, -3.1], "optB88-vdW": [-13.1, -9.0, -6.4, -4.5], "spread": [2.8, 2.3, 1.9, 1.4]}}]}, "notes_on_the_results": {"doubts": ["No bound state of the whole molecule was found."]}, "run_times": ["r²SCAN+rVV10 relaxation, with the learned potential PET-MAD choosing the steps, 6 runs (249 to 261 atoms): 275 to 2,873 s each on 16 vCPUs (AMD EPYC, Intel Xeon).", "r²SCAN+rVV10 single point, with a search for lower electronic states, 9 runs (249 to 261 atoms): 1,285 to 2,333 s each on 16 vCPUs (AMD EPYC, Intel Xeon).", "r²SCAN+rVV10 relaxation of a molecule in the DFT code, with the learned potential PET-MAD choosing the steps, 2 runs (2 to 12 atoms): 13 to 69 s each on 8 vCPUs (AMD EPYC, Intel Xeon).", "r²SCAN+rVV10 single point of a molecule in the DFT code, with a search for lower electronic states, 2 runs (2 to 12 atoms): 18 to 81 s each on 8 vCPUs (AMD EPYC, Intel Xeon).", "search for the step's paths with the learned potential PET-MAD and D3(BJ) (261 atoms): 5,609 s on 32 vCPUs (Intel Xeon).", "r²SCAN+rVV10 search for saddles and their ends in the DFT code, with the learned potential PET-MAD choosing the steps (261 atoms): 5,965 s on 16 vCPUs (Intel Xeon).", "anneals by molecular dynamics, and relaxations with a learned potential, and not DFT (249 atoms): 74 s on one shared H100.", "rev-vdW-DF2 single point of a molecule in the DFT code, with a search for lower electronic states, 2 runs (2 to 12 atoms): 10 to 34 s each on 8 vCPUs (AMD EPYC, Intel Xeon).", "optB88-vdW single point of a molecule in the DFT code, with a search for lower electronic states, 2 runs (2 to 12 atoms): 10 to 29 s each on 8 vCPUs (AMD EPYC, Intel Xeon).", "RPBE single point of a molecule in the DFT code, with a search for lower electronic states, 2 runs (2 to 12 atoms): 6 to 19 s each on 8 vCPUs (AMD EPYC, Intel Xeon).", "rev-vdW-DF2 single point, with a search for lower electronic states (259 atoms): 454 s on 16 vCPUs (Intel Xeon).", "optB88-vdW single point, with a search for lower electronic states (259 atoms): 1,307 s on 16 vCPUs (Intel Xeon).", "RPBE single point, with a search for lower electronic states (259 atoms): 1,973 s on 16 vCPUs (Intel Xeon).", "rev-vdW-DF2 single points on 4 structures in the DFT code, with a search for lower electronic states (261 atoms): 1,964 s on 16 vCPUs (AMD EPYC).", "optB88-vdW single points on 4 structures in the DFT code, with a search for lower electronic states (261 atoms): 3,351 s on 16 vCPUs (Intel Xeon).", "RPBE single points on 4 structures in the DFT code, with a search for lower electronic states (261 atoms): 6,293 s on 16 vCPUs (Intel Xeon).", "r²SCAN+rVV10 force constants by finite differences in the DFT code, 5 runs (249 to 261 atoms): 1,958 to 20,741 s each on 16 vCPUs (Intel Xeon).", "r²SCAN+rVV10 force constants by finite differences in the DFT code, 2 runs (2 to 12 atoms): 25 to 755 s each on 8 vCPUs (AMD EPYC, Intel Xeon)."]}